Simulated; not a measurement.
{"formula": "LaSeF", "space_group": "P6_3/mmc", "property": "orbital make-up of the electronic states", "method": {"name": "r²SCAN+rVV10, with Löwdin's projections of the states", "program": "our DFT code", "known_error": "In our tests on 61 crystals, our DFT code and VASP agreed within 0.05 eV on a centre and 1 point on a share nine times in ten, but another choice of orbitals often changes a share by 10 to 60% of itself, and typically moves a centre by 0.1 eV, or by 0.3 for an early metal's d and 0.7 for a metal's p."}, "notes": ["Our DFT code projects the states on free atoms' orbitals, made orthogonal by Löwdin's method, and our own script averages over energy, so counts and shares are approximate.", "A shell's centre is the mean energy of the middle 80% of its filled states, over all its element's atoms, and its marks are the means around their 10% and 90% points. Its count includes its share of the bonds, so a formally empty shell has one too.", "What a shell has below the lowest energy that is counted, as in the 2s bands of N, O and F, is left out, so its count can be short.", "Energies are from the valence-band top, and states are counted down to −12 eV. A shell may have gaps between its marks, so its centre is a mean and needn't be a level. Weight in a distant band can pull a mark far out, and the centre too.", "The shares of the highest filled and the lowest empty state are means over any states that are degenerate with them. Those within 0.3 eV can differ, since a flatter band nearby can outweigh that state.", "The rest of the states lies in shells that aren't named, such as most elements' outer s, or in no orbital, as between the atoms. Most metals' empty p shells aren't projected on, so their neighbours' counts and shares take in part of that weight.", "The d shell of La is wide enough to take in part of the neighbours' states, so its weight in the filled states can be too high.", "The f shell of La is empty in the free atom, so its count is mixed in from other states, and its weight in the filled states depends much on the projection.", "r²SCAN puts the empty f levels of La too low, so their share of the lowest empty states can be too high.", "These states are calculated without spin–orbit coupling, which would split Se 4p.", "The remaining notes are on the crystal's structure and ground state.", "A crystal with this formula and space group has been made, but this one began from another, predicted structure, and needn't have the same arrangement of atoms.", "The gap in r²SCAN+rVV10 is typically 20 to 30% too narrow, by our tests."], "values": {"filled_shells": {"La 5d": {"electrons_per_atom": 1.4, "centre_eV": -2.8, "lower_mark_eV": -9.2, "upper_mark_eV": -0.8}, "La 4f": {"electrons_per_atom": 0.2, "centre_eV": -1.79, "lower_mark_eV": -5.3, "upper_mark_eV": -0.3}, "Se 4p": {"electrons_per_atom": 4.6, "centre_eV": -1.16, "lower_mark_eV": -2.1, "upper_mark_eV": -0.4}, "F 2p": {"electrons_per_atom": 5.5, "centre_eV": -4.33, "lower_mark_eV": -5.6, "upper_mark_eV": -3.4}}, "shares_within_0.3_eV_of_the_valence_band_top_percent": {"Se 4p": 86, "La 4f": 7, "La 5d": 5, "the rest": 2}, "shares_within_0.3_eV_of_the_conduction_band_bottom_percent": {"La 5d": 75, "La 4f": 12, "Se 4p": 6, "F 2p": 1, "the rest": 6}, "shares_of_the_highest_filled_state_percent": {"Se 4p": 89, "La 4f": 10, "the rest": 2}, "shares_of_the_lowest_empty_state_percent": {"La 5d": 84, "Se 4p": 6, "La 4f": 4, "the rest": 6}}, "structure": {"cell": {"a": 4.324, "c": 18.565}, "sites": [["La", "2a", 0, 0, 0], ["La", "2c", "1/3", "2/3", 0.25], ["Se", "4f", "1/3", "2/3", 0.0878], ["F", "2b", 0, 0, 0.25], ["F", "2d", "1/3", "2/3", 0.75]], "relaxed_in": "r²SCAN+rVV10", "starting_structure": "a guess, made by putting other elements into another crystal's structure, and relaxing or resizing it with learned potentials"}, "ground_state": {"method": "r²SCAN+rVV10", "program": "our DFT code", "energy_above_hull_meV_per_atom": 135, "magnetic_order": "none"}, "notes_on_the_results": {"notes": ["The remaining notes are on the crystal's structure and ground state.", "The crystal lies 135 meV per atom above another structure of this formula, one from the Materials Project in space group P6_3/mmc too but with its atoms arranged differently."]}, "run_times": {"this_property": ["Our DFT code, r²SCAN+rVV10 single point with density of states (12 atoms, 147 k-points, 675-point k-mesh for the density of states): 32 s on 16 vCPUs (Intel Xeon)."]}}